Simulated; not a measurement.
{"material": "amorphous B₀.₈Hf₀.₂O₁.₆ on monolayer MoTe₂", "family": "amorphous insulators on monolayer channels", "design": {"channel": "MoTe2", "host": "B", "guest": "Hf", "share": 0.2, "nitrogen": 0}, "what": "one cell of amorphous B₀.₈Hf₀.₂O₁.₆", "formula": "Hf9B36O72", "method": "Quenched from the melt with the learned potential PET-MAD, which also gave the vibrations, and relaxed with its cell in r²SCAN (our DFT code). The gap with vibrations is from one snapshot, so its difference from the gap at rest is noisy. A gap is at Γ. It passes over one filled level for every 20 anions, and up to as many empty ones that are spread over fewer than ten atoms. The optical permittivity is from r²SCAN in VASP.", "check_against_measurements": {"summary": "This method failed its check, against 20 barriers for holes by photoemission on MoS₂ and WS₂ of one or more layers. A change of insulator was 1.31 eV off (root mean square), where 0.5 was allowed and predicting no change gives 1.28. The values were 1.0 eV off, and the worst, one each of TiO₂ and ZnO, 2.5 eV. Three changes of channel on silica were 0.95 eV off, against 0.57. Six conduction edges by internal photoemission were from 0.4 eV too low to 1.4 eV too high. These figures are from before hydrogen was tethered to the anions in the melt. The channel's gap, which the barrier for electrons subtracts, is unchecked, as are the density, the permittivity and the bonds.", "properties": {}}, "caveats": ["By our own rule, a cell is partly crystallised if its cations' strongest Bragg peak is over half a perfect crystal's. Glassy ones have 0.15 to 0.4 of it, and some lie between.", "The hybrid's gaps of these glasses can miss those of real films by about 2 eV either way. Silica's is 9.9 eV against a measured 8.9 (Afanas'ev and Stesmans, 2000)."], "quench_ps": 14.1, "partly_crystallised": false, "density_g_cm3": 3.218, "optical_permittivity_zz": 2.403, "gap_ev": {"r2scan": 5.785, "hse06": 6.988, "dielectric_dependent_pbe0": 9.454, "dielectric_dependent_pbe0_with_vibrations": 9.155}, "cations": {"B": {"anions_around": 3.028, "median_bond_angstrom": 1.366}, "Hf": {"anions_around": 5.778, "median_bond_angstrom": 2.073}}, "largest_force_left_ev_angstrom": 0.051, "structure_from_learned_potential": {"lattice_angstrom": [[11.752, 0.0, 0.0], [0.0, 11.752, 0.0], [0.0, 0.0, 11.752]], "sites_fractional": [["O", 0.6468, 0.2435, 0.429], ["B", 0.2247, 0.4805, 0.3152], ["O", 0.1492, 0.7697, 0.7911], ["O", 0.3305, 0.244, 0.6794], ["B", 0.168, 0.277, 0.2587], ["O", 0.7982, 0.6146, 0.0631], ["B", 0.6489, 0.7308, 0.7331], ["O", 0.7609, 0.7011, 0.7624], ["O", 0.907, 0.2359, 0.8878], ["B", 0.9257, 0.023, 0.2832], ["O", 0.6199, 0.2173, 0.6225], ["O", 0.6366, 0.091, 0.2287], ["O", 0.0369, 0.9032, 0.6935], ["O", 0.7015, 0.7966, 0.4747], ["O", 0.265, 0.0008, 0.3757], ["O", 0.3256, 0.5393, 0.314], ["O", 0.5015, 0.613, 0.8722], ["O", 0.8105, 0.0248, 0.2994], ["B", 0.6896, 0.2726, 0.3243], ["B", 0.4459, 0.5333, 0.8078], ["O", 0.1309, 0.8257, 0.2682], ["O", 0.7278, 0.289, 0.962], ["O", 0.0034, 0.0332, 0.3699], ["O", 0.8315, 0.9383, 0.5429], ["O", 0.6671, 0.4699, 0.0113], ["B", 0.8869, 0.5364, 0.0882], ["Hf", 0.3269, 0.1247, 0.0914], ["O", 0.8269, 0.8454, 0.8961], ["B", 0.6909, 0.5826, 0.0387], ["B", 0.0665, 0.7988, 0.3632], ["O", 0.8485, 0.4118, 0.0786], ["B", 0.2756, 0.212, 0.5825], ["O", 0.9313, 0.545, 0.2033], ["B", 0.7491, 0.3887, 0.0174], ["B", 0.4861, 0.0996, 0.8561], ["O", 0.4074, 0.6342, 0.0556], ["O", 0.1638, 0.2977, 0.8427], ["B", 0.1747, 0.6787, 0.8585], ["O", 0.9891, 0.3177, 0.6035], ["Hf", 0.9911, 0.5755, 0.4389], ["O", 0.9123, 0.4366, 0.4057], ["O", 0.6349, 0.9744, 0.5338], ["O", 0.1267, 0.5418, 0.3304], ["B", 0.5669, 0.5857, 0.41], ["O", 0.3268, 0.1319, 0.517], ["B", 0.342, 0.0373, 0.452], ["O", 0.2204, 0.1756, 0.2295], ["B", 0.7323, 0.024, 0.211], ["O", 0.5395, 0.1894, 0.8029], ["B", 0.1563, 0.2619, 0.9521], ["B", 0.7259, 0.9034, 0.5167], ["O", 0.8228, 0.4233, 0.6389], ["O", 0.276, 0.684, 0.9149], ["O", 0.9779, 0.0066, 0.1795], ["O", 0.9486, 0.7389, 0.7689], ["B", 0.5343, 0.1027, 0.1772], ["B", 0.6957, 0.2336, 0.5337], ["O", 0.6177, 0.3342, 0.2543], ["O", 0.1086, 0.5842, 0.865], ["O", 0.7526, 0.9673, 0.1141], ["O", 0.0309, 0.5684, 0.599], ["O", 0.9516, 0.0488, 0.9467], ["B", 0.5012, 0.6332, 0.9879], ["Hf", 0.9151, 0.3733, 0.2539], ["O", 0.8102, 0.2416, 0.5487], ["O", 0.2114, 0.6415, 0.1034], ["O", 0.3993, 0.4393, 0.8544], ["Hf", 0.8893, 0.5696, 0.6835], ["O", 0.4749, 0.2111, 0.1832], ["O", 0.4793, 0.9408, 0.6569], ["B", 0.5103, 0.3194, 0.2183], ["B", 0.7923, 0.2388, 0.8781], ["B", 0.9757, 0.16, 0.9428], ["O", 0.9908, 0.7897, 0.0775], ["O", 0.8436, 0.654, 0.5235], ["O", 0.2304, 0.3646, 0.3019], ["O", 0.7418, 0.1981, 0.7819], ["O", 0.3925, 0.1342, 0.917], ["O", 0.9194, 0.5153, 0.8421], ["B", 0.4276, 0.5003, 0.2767], ["B", 0.0482, 0.8073, 0.75], ["B", 0.5196, 0.9648, 0.5487], ["Hf", 0.0604, 0.6736, 0.1686], ["O", 0.0766, 0.8393, 0.4684], ["O", 0.07, 0.202, 0.999], ["O", 0.4333, 0.4039, 0.2095], ["Hf", 0.1508, 0.0012, 0.2531], ["O", 0.0399, 0.1216, 0.5935], ["O", 0.4693, 0.0291, 0.122], ["O", 0.6063, 0.8288, 0.7737], ["O", 0.6804, 0.6085, 0.417], ["O", 0.2286, 0.9955, 0.1053], ["O", 0.6037, 0.6578, 0.0373], ["O", 0.6039, 0.6618, 0.6529], ["B", 0.7431, 0.6882, 0.4742], ["B", 0.0665, 0.2327, 0.5845], ["B", 0.5354, 0.9193, 0.7565], ["B", 0.5127, 0.5983, 0.6169], ["O", 0.7978, 0.2617, 0.2884], ["O", 0.4456, 0.9814, 0.4622], ["O", 0.2593, 0.2703, 0.0112], ["O", 0.1751, 0.2652, 0.5553], ["O", 0.4421, 0.5455, 0.6909], ["O", 0.0537, 0.2861, 0.2427], ["O", 0.9857, 0.7171, 0.3346], ["B", 0.8736, 0.327, 0.5971], ["B", 0.2952, 0.6513, 0.0256], ["O", 0.9923, 0.5588, 0.0242], ["O", 0.5206, 0.9898, 0.8478], ["B", 0.0051, 0.5523, 0.9074], ["Hf", 0.994, 0.9703, 0.5444], ["B", 0.636, 0.2014, 0.735], ["B", 0.8443, 0.7718, 0.8157], ["Hf", 0.3333, 0.2885, 0.837], ["Hf", 0.8948, 0.9208, 0.0356], ["O", 0.4961, 0.5825, 0.5035], ["O", 0.5264, 0.5529, 0.3072]]}, "structure_after_r2scan": {"lattice_angstrom": [[11.761, 0.202, 0.128], [0.202, 11.895, -0.208], [0.128, -0.208, 11.619]], "sites_fractional": [["O", 0.6504, 0.2559, 0.4255], ["B", 0.2278, 0.4776, 0.3091], ["O", 0.1379, 0.7755, 0.8004], ["O", 0.3284, 0.242, 0.6891], ["B", 0.1729, 0.278, 0.2536], ["O", 0.7944, 0.6212, 0.0717], ["B", 0.645, 0.7181, 0.7349], ["O", 0.7567, 0.6935, 0.7691], ["O", 0.9132, 0.2293, 0.8878], ["B", 0.9239, 0.029, 0.2884], ["O", 0.6276, 0.221, 0.6194], ["O", 0.6359, 0.1057, 0.2311], ["O", 0.0202, 0.9019, 0.7013], ["O", 0.6966, 0.7927, 0.4913], ["O", 0.2605, 0.0027, 0.3793], ["O", 0.3246, 0.5389, 0.311], ["O", 0.502, 0.6095, 0.8749], ["O", 0.8086, 0.0379, 0.3061], ["B", 0.6904, 0.2809, 0.3179], ["B", 0.4455, 0.5302, 0.8124], ["O", 0.1295, 0.828, 0.2688], ["O", 0.7331, 0.3008, 0.9543], ["O", 0.0007, 0.0343, 0.3759], ["O", 0.8315, 0.9341, 0.5379], ["O", 0.669, 0.4803, 0.0102], ["B", 0.8838, 0.5424, 0.0933], ["Hf", 0.3265, 0.1173, 0.0885], ["O", 0.8176, 0.8426, 0.9026], ["B", 0.689, 0.5915, 0.0421], ["B", 0.0709, 0.802, 0.3683], ["O", 0.8494, 0.4203, 0.0768], ["B", 0.2791, 0.1997, 0.5921], ["O", 0.9266, 0.5504, 0.2102], ["B", 0.7522, 0.3987, 0.0137], ["B", 0.4905, 0.1009, 0.8471], ["O", 0.4035, 0.6445, 0.058], ["O", 0.1598, 0.3095, 0.8542], ["B", 0.1696, 0.6842, 0.8621], ["O", 0.9927, 0.3137, 0.5976], ["Hf", 0.9897, 0.5743, 0.4369], ["O", 0.9133, 0.4366, 0.4053], ["O", 0.6357, 0.979, 0.5182], ["O", 0.1262, 0.5351, 0.3263], ["B", 0.5652, 0.5845, 0.4088], ["O", 0.3363, 0.1124, 0.5361], ["B", 0.3434, 0.0277, 0.4532], ["O", 0.2221, 0.1716, 0.2315], ["B", 0.7311, 0.0343, 0.218], ["O", 0.5498, 0.1861, 0.801], ["B", 0.1536, 0.2568, 0.9554], ["B", 0.7255, 0.9024, 0.5158], ["O", 0.8235, 0.419, 0.6413], ["O", 0.272, 0.6884, 0.915], ["O", 0.9766, 0.0093, 0.1818], ["O", 0.9419, 0.7361, 0.7692], ["B", 0.5348, 0.1139, 0.1772], ["B", 0.7011, 0.2391, 0.5279], ["O", 0.6156, 0.34, 0.2505], ["O", 0.1071, 0.5906, 0.8668], ["O", 0.7509, 0.9698, 0.1222], ["O", 0.0283, 0.5634, 0.5968], ["O", 0.9465, 0.0418, 0.944], ["B", 0.4995, 0.6389, 0.9907], ["Hf", 0.9167, 0.3776, 0.2494], ["O", 0.8161, 0.2418, 0.5393], ["O", 0.2071, 0.6424, 0.103], ["O", 0.398, 0.4411, 0.8617], ["Hf", 0.8869, 0.5636, 0.6853], ["O", 0.4786, 0.222, 0.1669], ["O", 0.4855, 0.9252, 0.6404], ["B", 0.5131, 0.3281, 0.2042], ["B", 0.7995, 0.2403, 0.8736], ["B", 0.9785, 0.1486, 0.9379], ["O", 0.9866, 0.7907, 0.0811], ["O", 0.8383, 0.6469, 0.5266], ["O", 0.2393, 0.3625, 0.2928], ["O", 0.7513, 0.1969, 0.7769], ["O", 0.3976, 0.138, 0.9143], ["O", 0.9232, 0.516, 0.8437], ["B", 0.4294, 0.5068, 0.2681], ["B", 0.0365, 0.8072, 0.7554], ["B", 0.5223, 0.9579, 0.534], ["Hf", 0.0555, 0.6756, 0.1704], ["O", 0.0837, 0.8455, 0.4742], ["O", 0.0773, 0.1808, 0.9892], ["O", 0.4398, 0.4163, 0.19], ["Hf", 0.1507, 0.9999, 0.2544], ["O", 0.0413, 0.1184, 0.6077], ["O", 0.4708, 0.0337, 0.133], ["O", 0.596, 0.817, 0.7706], ["O", 0.6768, 0.6105, 0.4159], ["O", 0.2331, 0.9897, 0.1049], ["O", 0.6003, 0.6666, 0.0395], ["O", 0.6075, 0.6416, 0.6572], ["B", 0.7379, 0.6842, 0.4803], ["B", 0.0697, 0.2252, 0.588], ["B", 0.5336, 0.9111, 0.7446], ["B", 0.5137, 0.586, 0.6195], ["O", 0.7992, 0.2703, 0.2777], ["O", 0.447, 0.9688, 0.4478], ["O", 0.254, 0.2643, 0.0176], ["O", 0.1794, 0.2489, 0.5567], ["O", 0.4417, 0.5376, 0.6943], ["O", 0.0603, 0.2938, 0.233], ["O", 0.992, 0.7204, 0.3436], ["B", 0.877, 0.3241, 0.5925], ["B", 0.2921, 0.6568, 0.0259], ["O", 0.9905, 0.563, 0.0283], ["O", 0.519, 0.9904, 0.8314], ["B", 0.006, 0.5554, 0.9096], ["Hf", 0.9909, 0.972, 0.5521], ["B", 0.6452, 0.201, 0.7315], ["B", 0.8366, 0.7671, 0.82], ["Hf", 0.3303, 0.2944, 0.8468], ["Hf", 0.8921, 0.9215, 0.0381], ["O", 0.4964, 0.5722, 0.5047], ["O", 0.525, 0.5593, 0.3027]]}, "run_times": ["r²SCAN and HSE06 on the channel in our DFT code, 2 runs (3 to 12 atoms): 17 to 235 s each on 16 vCPUs (AMD EPYC, Intel Xeon).", "melt, quench and vibrations of the glass with PET-MAD, 6 runs (117 atoms): 2,475 to 3,810 s each on 4 vCPUs (AMD EPYC).", "r²SCAN relaxation of the glass in our DFT code, 6 runs (117 atoms): 193 to 796 s each on 16 vCPUs (AMD EPYC).", "levels of the glass in our DFT code, once with HSE06 and twice with dielectric-dependent PBE0, 6 runs (117 atoms): 282 to 565 s each on 16 vCPUs (AMD EPYC, Intel Xeon).", "melt and quench of the film with PET-MAD, 16 runs (181 atoms): 1,785 to 5,230 s each on 4 vCPUs (AMD EPYC, Intel Xeon).", "relaxation of the sheet on the film with PET-MAD and D3, 16 runs (217 atoms): 656 to 1,534 s each on 4 vCPUs (AMD EPYC).", "r²SCAN+rVV10 relaxation of the stack in our DFT code, 16 runs (217 atoms): 129 to 228 s each on 16 vCPUs (AMD EPYC, Intel Xeon)."]}